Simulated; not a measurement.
{"step": "CH3NHCH2C* → CH3NHCHC* + H*", "face": "Ni(111)", "about": "Part of a network of reactions for the thermal atomic layer deposition of Ni on itself. The slab was cut from the crystal at rev-vdW-DF2's lattice (a = 3.497 Å), and is 6.1 Å thick, with its lowest 50% of atoms held. It's a magnet in rev-vdW-DF2, with up to 0.7 μB on an atom, and the learned potentials that proposed its structures take no spin. In rev-vdW-DF2's tests of this slab with Cl, CO and an adatom, a finer k-mesh than the energies' moved an energy of adsorption by up to 0.01 eV (0.8%), a wider cell (where the site was the same) by 0.007 eV (0.4%), and more held layers by 0.01 eV (0.6%), where the percentages are of those energies' mean size. r²SCAN+rVV10 makes the clean slab a stronger magnet than rev-vdW-DF2 does (0.81 μB an atom against 0.65), and can stand apart on it: counted from CH₄ and H₂, it puts a C atom 0.48 eV higher, against at most 0.13 on the pure metals without spin.", "method": "Plane-wave PAW DFT in our DFT code. rev-vdW-DF2 made the structures and vibrations, from starts that learned potentials proposed, and r²SCAN+rVV10, optB88-vdW and RPBE are single points on those structures. optB88-vdW is close kin to rev-vdW-DF2, so their agreement shows little, and RPBE has no dispersion, so it binds large fragments too weakly. A star marks what is adsorbed. Each fragment is alone in its cell on a clean face, where a film that grows is crowded and rough. Energies are electronic, with no zero-point energy unless they say so. The slab is Ni64, with its lowest 32 atoms held, in a cell of 0.85 nm² by 25 Å, with a dipole correction. Its k-mesh is 2×2 shifted for structures and 3×3 shifted for energies, which are extrapolated from a Gaussian smearing of 0.2 eV. Each energy had a search for lower electronic states. rev-vdW-DF2's also tested for a magnet, and the other methods have spin only where it found one. Wavenumbers are with the slab held still, so by the reduced mass the stretch of a bond to one of its atoms is too low, by up to about half where that atom is much the lighter. Reactants and products are each at their lowest found, and apart, from runs that aren't among those timed here. Atoms count as bonded within 1.22 times the sum of their covalent radii plus 0.1 Å, and hollows of different stacking aren't told apart.", "search": "The learned potential PET-MAD began 18 scans and 40 guesses with the bonds half made, and refined the lowest, which it also tried at 24 other places. Another learned potential climbed from 32 copies of the lowest tops. DFT tried 3 of the lowest paths, and a lower one may exist. Moves between sites and conformers are taken to be faster than the step. One calculator jumped between all these structures, which is the likely cause of any warning on its trajectory's energy.", "known_errors": ["Against 15 barriers of small molecules on Ru, Rh, Ir and NiAl, derived from measurements (three are those of functionals that match molecular beams, one of them RPBE), the mean absolute error was 0.41 eV (46% of the mean size) in rev-vdW-DF2, 0.50 (55%) in r²SCAN+rVV10, 0.35 (39%) in optB88-vdW and 0.16 (18%) in RPBE. On average rev-vdW-DF2 put the 7 from the gas 0.56 eV (77%) too low, the 5 splittings on the surface 0.29 eV (31%) too low and the 3 recombinations 0.28 eV (22%) too high. In rev-vdW-DF2, 29 differences between them of over 0.2 eV (0.87 on average) were 58% off, and 86% had the right sign. So rev-vdW-DF2 missed our pass mark (0.2 eV and 25%, with differences under 50% off and 85% right in sign). RPBE met it. Trends between faces are barely tested. No measured case had a halogen, a precursor or a large ligand, or was on Mo or a silicide.", "A random 162 steps were searched again on PET-MAD alone, about three times as hard and from another seed. In rev-vdW-DF2 its top was over 0.1 eV lower (about 14% of a typical barrier) in 24, and that much higher in 11. Only 10 of the lower ones were converged saddles that lead to the products, and those were at most 0.5 eV lower.", "As a test of the program alone, VASP made r²SCAN+rVV10 single points on the same structures for 1099 steps of smaller fragments without spin. Its barriers differed from our DFT code's by a mean 0.004 eV (0.6% of their mean size), and by at most 0.03."], "outcome": "The top is a saddle that was converged on DFT's forces, with a negative curvature along its mode. DFT relaxations from its two sides gave the structures before and after it. Those could stop at 0.05 eV/Å, so either may be a shelf and no true minimum.", "top_above_the_reactants_eV": {"rev-vdW-DF2": 0.64, "r²SCAN+rVV10": 0.52, "optB88-vdW": 0.75, "RPBE": 0.84, "range": "0.32 eV, 47% of their mean size (0.23 eV without RPBE)"}, "reaction_energy_eV": {"rev-vdW-DF2": -0.18, "r²SCAN+rVV10": -0.3, "optB88-vdW": -0.1, "RPBE": 0.02, "range": "0.32 eV, 213% of their mean size (0.20 eV without RPBE)", "signs": "too near zero to tell"}, "rates": {"about": "By transition-state theory, at kT/h over the highest in free energy of the top and the two sides, with no tunnelling, diffusion or count of equivalent paths. Where two fragments meet, a constant is per site, and is to be multiplied by both coverages. The adsorbate's atoms vibrate harmonically on a rigid slab, with imaginary modes and those under 50 cm⁻¹ raised to that, which understates the entropy of what is loosely bound.", "°C": [200, 300, 400], "forward": {"rev-vdW-DF2_zero_point_change_to_the_top_eV": -0.16, "rev-vdW-DF2_prefactor_over_the_top_at_300_°C_per_s": "4.2e+12", "log10_rate_constant_per_s": {"rev-vdW-DF2": [7.5, 8.4, 9.1], "r²SCAN+rVV10": [8.7, 9.5, 10.0], "optB88-vdW": [6.3, 7.5, 8.3], "RPBE": [5.3, 6.7, 7.6], "range": [3.4, 2.8, 2.4], "range_without_RPBE": [2.4, 2.0, 1.7]}}, "backward": {"rev-vdW-DF2_zero_point_change_to_the_top_eV": -0.02, "rev-vdW-DF2_prefactor_over_the_top_at_300_°C_per_s": "8.3e+12", "log10_rate_constant_per_s": {"rev-vdW-DF2": [4.3, 5.8, 6.9], "r²SCAN+rVV10": [4.3, 5.9, 6.9], "optB88-vdW": [4.0, 5.6, 6.7], "RPBE": [4.4, 5.9, 7.0], "range": [0.4, 0.3, 0.3], "range_without_RPBE": [0.3, 0.3, 0.2]}}}, "in_rev-vdW-DF2": {"apart": {"CH3NHCH2C*": "C to 3 Ni; N to 1 Ni", "CH3NHCHC*": "C to 3 Ni; C to 1 Ni; N to 1 Ni", "H*": "H to 3 Ni"}, "along_the_path": {"before": {"eV_against_the_top_on_the_structures_mesh": -0.62, "parting_C2–H3_Å": 1.1, "bonded": "C to 3 Ni; N to 1 Ni"}, "top": {"eV_against_the_top_on_the_structures_mesh": 0.0, "parting_C2–H3_Å": 1.47, "bonded": "C to 3 Ni; C to 1 Ni; H to 1 Ni; N to 1 Ni"}, "after": {"eV_against_the_top_on_the_structures_mesh": -0.67, "parting_C2–H3_Å": 2.5, "bonded": "C to 3 Ni; C to 1 Ni; H to 3 Ni; N to 1 Ni"}}, "at_the_top": {"bonds_to_the_slab_Å": {"C1–Ni(s)": [1.82, 1.83, 1.91], "C2–Ni(s)": [2.09], "H3–Ni(s)": [1.58], "N5–Ni(s)": [2.08]}, "own_bonds_Å": {"C1–C2": 1.45, "C2–N5": 1.48, "N5–C7": 1.48}, "bader_charge_e": -0.43, "bader_charges_e": {"C1": -0.46, "C2": 0.2, "N5": -0.95, "C7": 0.3}, "work_function_eV": {"clean": 5.33, "with_it": 4.07}, "d_band_centre_of_the_bonded_atoms_when_clean_eV": -1.46, "moment_of_the_cell_μB": {"clean": 41.45, "with_it": 39.71}, "largest_move_of_a_slab_atom_Å": 0.15, "wavenumbers_cm-1": "925i 92 144 223 234 278 326 392 507 531 618 751 827 932 1012 1047 1116 1136 1146 1262 1363 1396 1434 1440 1633 2917 2957 2989 3036 3313", "structure_Å": "C1 0.00 0.00 1.17; C2 -1.15 0.21 2.01; H3 -2.09 1.14 1.37; H4 -1.05 0.82 2.93; N5 -2.03 -0.97 2.14; H6 -1.45 -1.77 2.40; C7 -3.14 -0.80 3.09; H8 -3.73 -1.72 3.11; H9 -2.78 -0.56 4.11; H10 -3.80 0.02 2.74; Ni(s) 0.10 -1.39 0.00; Ni(s) -1.26 0.90 0.04; Ni(s) 1.28 0.82 0.14; Ni(s) -2.46 -1.36 0.14"}}, "run_times": ["a search for a fragment's poses with the learned potential PET-MAD (74 atoms): 363 s on 16 vCPUs (AMD EPYC).", "a search for a step's saddles with the learned potential PET-MAD (74 atoms): 801 s on 16 vCPUs (Intel Xeon).", "rev-vdW-DF2 search for a saddle and its ends in our DFT code, with the learned potential PET-MAD choosing the steps, 2 runs (74 atoms): 773 to 1,014 s each on 16 vCPUs (AMD EPYC).", "rev-vdW-DF2 relaxation of a slab in our DFT code (64 atoms): 78 s on 16 vCPUs (AMD EPYC).", "rev-vdW-DF2 single point on a slab in our DFT code, with a search for lower electronic states, 3 runs (64 to 74 atoms): 123 to 277 s each on 16 vCPUs (AMD EPYC).", "r²SCAN+rVV10 single point on a slab in our DFT code, with a search for lower electronic states, 2 runs (64 to 74 atoms): 608 to 859 s each on 16 vCPUs (AMD EPYC, Intel Xeon).", "optB88-vdW single point on a slab in our DFT code, with a search for lower electronic states, 2 runs (64 to 74 atoms): 136 to 463 s each on 16 vCPUs (AMD EPYC, Intel Xeon).", "RPBE single point on a slab in our DFT code, with a search for lower electronic states, 2 runs (64 to 74 atoms): 187 to 190 s each on 16 vCPUs (AMD EPYC, Intel Xeon).", "searches for saddles and their ends with a learned potential, and not DFT (74 atoms): 23 s on one shared H100.", "rev-vdW-DF2 force constants of an adsorbate by finite differences in our DFT code, 2 runs (74 atoms): 989 to 1,157 s each on 16 vCPUs (AMD EPYC, Intel Xeon)."]}